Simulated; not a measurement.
{"defect": "interstitial B", "place": "0.5 Å into the amorphous Si₄O₅N₂ from interface 2, Si(001) under Si₄O₅N₂", "stack": "Si₄O₅N₂ on Si(001)", "series": ["an interstitial at one place by the interface (at atom O121) in a stack of Si₄O₅N₂ on Si(001), by its element"], "model": "The clean cell has 236 atoms and is 11.5 × 11.5 Å in the plane. It repeats 18 Å of Si and 11 Å of amorphous Si₄O₅N₂, with no vacuum. In the plane the Si has r²SCAN's lattice constant (a = 5.444 Å). The film is one small, fully bonded network of about 2.4 g/cm³, which stands in for the glass. The channel's atoms with one, two and three bonds to O or N number 4, 4 and 1 at interface 1, and 4, 5 and 3 at interface 2. The cell is one of 48 networks that were annealed by switching bonds under a model of springs, with six H atoms on chosen sorts of site. The learned potential PET-MAD relaxed the lowest, and r²SCAN chose among eight for a low energy, a clean gap, a small field in the channel and a usual density. The cell was aged until 47 anneals and pushes with PET-MAD proposed nothing that r²SCAN put 0.01 eV lower. r²SCAN then relaxed its atoms and its period. A real interface has many local structures, and this is only one.", "method": "Plane-wave PAW DFT in our DFT code, with waves that fade out about a cutoff of 510 eV and end at 561, the one k-point (¼, ¼, ¼) and 0.01 eV of Gaussian smearing. The meta-GGA r²SCAN and the screened hybrid HSE06 each relaxed all the atoms, at a fixed lattice. The learned potential PET-MAD, which knows no charge, relaxed 80 starts near this site and proposed 32 forms. Rough neutral single points, and then the relaxed states' orbitals, suggested which charges could be stable with the Fermi level between about -1.6 and 2.7 eV on HSE06's scale below. No charge past ±4 was tried, nor past ±2 in a cell that differs from the clean one only by an O atom or an added H. r²SCAN relaxed the likeliest forms, and some that were built by rule, with the charge +3, +2, +1, 0, −1, −2 or −3. In each charge that it held, it also relaxed any new form among the lowest two that another learned potential found from those forms and 32 or more distortions. That search had two rounds, whose starts and forms are counted together, repeats included. The second had more and other distortions, and handed up to twice as many forms to r²SCAN. HSE06 relaxed the lowest of them and further starts, with the charge +2, +1, 0 or −1. Each charge's lowest state was then solved again, in every functional, with a free spin and a search for lower electronic states. A charge counts only if it stays at the defect. Its periodic images are removed by this study's own solution of Komsa and Pasquarello's model, with a Gaussian charge and a fitted dipole between layers of calculated permittivity, lined up at the far atoms. As a check, HSE06 relaxed each state again in a cell of twice the area, without that search. A layer's band edges are calculated apart, in the same functional on a k-mesh, and lined up by the potential at its inner atoms. They are the bulk material's, and lack a thin layer's confinement, though a monolayer's are those of the lone sheet. A crystal's have r²SCAN's shift from spin–orbit coupling, which nothing else has, and a glass's lie in the tails of its bands. No energy has vibrations or temperature.", "known_errors": "Against 10 measured levels of dangling bonds at Si and SiC under SiO₂, HSE06 was 0.58 eV off on average (28% of the gap). That failed our check, as it did no better between like cases than predicting no change. On Si its +1/0 levels were on average 0.31 eV too low (28%), and its 0/−1 levels 0.13 eV too high (12%). On SiC those of a C adatom over a second-layer C, which may not be the measured centre, were 2.01 eV too high (62%). Against 46 measured levels of main-group defects in bulk crystals, placed in the middle of such stacks' channels, HSE06 gave a value for 43, and was 0.13 eV off on average (7% of the gap). That missed our marks, but beat predicting no change between like cases. Against 24 measured levels of transition metals placed likewise, HSE06 was 0.18 eV off on average (13% of the gap). That passed our check. Against 9 measured levels in insulators, which are less surely assigned, HSE06 gave a value for 7, and was 0.54 eV off on average (8% of the insulator's calculated gap), mostly too low. That missed our marks, but beat predicting no change between like cases. Against 36 measured valence offsets at insulators, HSE06 was 0.73 eV off on average (36% of their size), mostly too low. That missed our marks, but beat predicting no change between like cases. HSE06's isotropic hyperfine couplings were a median of 22% from 9 measured ones. That missed our marks, but beat predicting no change between like cases. A 4×4 k-mesh moved r²SCAN's formation energies of seven defects by up to 0.03 eV (about 1%) in a stack on Si that is 12 Å wide, and a Si vacancy's by 0.18 eV (about 5%) in one of 11 Å. The search for forms had one round unless the method says two, and it can miss a lower one, above all in a glass. After one round, a harder search put some charge over 0.1 eV lower in r²SCAN in 18 of 70 random defects, by 0.55 eV on average (19% of those formation energies) and up to 1.3. After two, a third round did so in 8 of 50 others, by 0.47 eV on average (23% of those formation energies) and up to 1.0. A state with fewer than two unpaired electrons had our DFT code's light search for lower electronic states, and its standard one lowered none of 180 such states. In 139 defects, VASP's r²SCAN levels on the same structures differed by 0.02 eV on average (0.8% of the first layer's HSE06 gap).", "notes": ["In HSE06 these atoms have left their sites in the clean stack, by up to 1.5 Å: in charge −1, O121. The energies and levels of such a charge include that rearrangement.", "The defect may have further levels in its own layer's wider gap, since a charge whose orbital lies in the bands of Si can't be kept on it here.", "In charge +1 it lies 1.0 Å into the Si from interface 2, Si(001) under Si₄O₅N₂.", "At a level outside the gap of Si, one of the two charges would in time give its carrier to those bands. It stays at the defect here, since this thin cell's gap is wider or its own atoms hold it."], "conventions": "Edges, levels and orbitals count from each functional's own valence edge of Si, where that layer comes nearest to the defect. A formation energy has the Fermi level there, and exchanges atoms with α-rhombohedral B. A solid element has its r²SCAN structure, a dense k-mesh, and no spin unless it's Cr, Mn, Fe, Co or Ni. Atoms keep their numbers in the clean stack. The near atoms' places count from the defect's centre, with z across the layers. Each is at its periodic image nearest that, so a bond may cross the cell's edge. An IAO charge is an atom's charge in our DFT code's intrinsic atomic orbitals. A distortion includes any shift of whole layers against each other, which so small a cell can exaggerate.", "band_edges_eV": {"HSE06": {"Si": {"valence": 0.0, "conduction": 1.13}, "amorphous Si₄O₅N₂": {"valence": -2.23, "conduction": 3.78}}, "HISS": {"Si": {"valence": 0.0, "conduction": 1.41}, "amorphous Si₄O₅N₂": {"valence": -2.56, "conduction": 4.3}}, "TASK": {"Si": {"valence": 0.0, "conduction": 1.0}, "amorphous Si₄O₅N₂": {"valence": -2.15, "conduction": 4.47}}, "r²SCAN": {"Si": {"valence": 0.0, "conduction": 0.76}, "amorphous Si₄O₅N₂": {"valence": -1.82, "conduction": 3.21}}, "G₀W₀ from HSE06, in the bulk crystal, on HSE06's scale, with no like correction to the defect's levels": {"known_error": "G₀W₀'s edges aren't shown to be better than the hybrids'. It has no vertex terms or vibrations, its gap of Si is 1.41 eV, or 26% over the 1.12 measured at room temperature, and a start from r²SCAN made seven crystals' gaps 6 to 15% narrower.", "Si": {"valence": -0.55, "conduction": 0.86}}}, "lowest held charges as the Fermi level rises through the gap of Si": {"HSE06": ["+1", "−1"], "HISS": ["+1", "−1"], "TASK": ["+1", "−1"], "r²SCAN": ["+1"]}, "charge_transition_levels": [{"charges": "+1/0", "eV": {"HSE06": 1.27, "HISS": 1.44, "TASK": 1.1, "r²SCAN": 0.99}, "against Si": {"over the conduction edge": ["HSE06", "HISS", "TASK", "r²SCAN"]}, "in_HSE06": {"both_charges_can_be_the_lowest": false, "mass_weighted_distortion_angstrom_root_u": 12.8, "note": "The two charges differ in their bonds, so the distortion and any relaxation energy include that rebonding, which may have a barrier.", "from the edges of Si, eV": {"over_valence": 1.27, "under_conduction": -0.14}, "from the edges of amorphous Si₄O₅N₂, eV": {"over_valence": 3.49, "under_conduction": 2.51}, "at the fixed atoms of charge 0": {"vertical_level_eV": 0.32, "relaxation_energy_eV": 0.94}, "eV in a cell of twice the area": 1.18}}, {"charges": "+1/−1", "eV": {"HSE06": 1.11, "HISS": 1.38, "TASK": 0.92, "r²SCAN": 0.85}, "against Si": {"in the gap": ["HSE06", "HISS", "TASK"], "over the conduction edge": ["r²SCAN"]}, "in_HSE06": {"both_charges_can_be_the_lowest": true, "mass_weighted_distortion_angstrom_root_u": 13.2, "note": "The two charges differ in their bonds, so the distortion and any relaxation energy include that rebonding, which may have a barrier.", "from the edges of Si, eV": {"over_valence": 1.11, "under_conduction": 0.02}, "from the edges of amorphous Si₄O₅N₂, eV": {"over_valence": 3.34, "under_conduction": 2.66}, "eV in a cell of twice the area": 1.11}}, {"charges": "0/−1", "eV": {"HSE06": 0.96, "HISS": 1.32, "TASK": 0.74, "r²SCAN": 0.72}, "against Si": {"in the gap": ["HSE06", "HISS", "TASK", "r²SCAN"]}, "in_HSE06": {"both_charges_can_be_the_lowest": false, "mass_weighted_distortion_angstrom_root_u": 5.8, "note": "The two charges differ in their bonds, so the distortion and any relaxation energy include that rebonding, which may have a barrier.", "from the edges of Si, eV": {"over_valence": 0.96, "under_conduction": 0.17}, "from the edges of amorphous Si₄O₅N₂, eV": {"over_valence": 3.18, "under_conduction": 2.82}, "at the fixed atoms of charge −1": {"vertical_level_eV": 0.01, "relaxation_energy_eV": 0.94}, "eV in a cell of twice the area": 1.04}}], "U = E(q+1) + E(q−1) − 2E(q), in eV, by q": {"+1": {"r²SCAN": 3.1}, "0": {"HSE06": -0.31, "HISS": -0.12, "TASK": -0.36, "r²SCAN": -0.27}}, "charge_states": [{"charge": "+1", "formation_energy_eV": {"HSE06": 1.33, "HISS": 1.16, "r²SCAN": 1.57}, "in_HSE06": {"net_spin_moment_mu_B": 0, "atoms": [{"atom": "B237", "bonds_angstrom": {"O121": 1.364, "Si14": 1.932, "Si6": 1.98}, "bond_angles_degrees": [112.7, 114.0, 131.3], "iao_charge": -0.1}, {"atom": "Si6", "bonds_angstrom": {"N142": 1.757, "B237": 1.98, "Si156": 2.238, "Si15": 2.3}, "bond_angles_degrees": [93.8, 97.0, 100.3, 109.2, 124.5, 125.6], "iao_charge": 0.38, "iao_charge_in_the_clean_stack": 0.31}, {"atom": "Si14", "bonds_angstrom": {"O120": 1.838, "B237": 1.932, "Si26": 2.297, "Si23": 2.352}, "bond_angles_degrees": [92.7, 92.9, 103.4, 119.0, 120.1, 122.7], "iao_charge": 0.49, "iao_charge_in_the_clean_stack": 0.51}, {"atom": "O121", "bonds_angstrom": {"B237": 1.364, "Si3": 1.642}, "bond_angles_degrees": [117.4], "iao_charge": -0.61, "iao_charge_in_the_clean_stack": -0.89}], "new_bonds_angstrom": {"Si6–B237": 1.98, "Si14–O120": 1.84, "Si14–B237": 1.93, "O121–B237": 1.36}, "broken_bonds_angstrom": {"Si6–Si14": 3.56, "Si14–O121": 2.76}, "largest_move_of_a_host_atom_angstrom": {"within 5 Å": 1.05, "beyond": 0.34}, "included_correction_for_periodic_images_eV": 0.08, "near_atoms_angstrom": {"N142": [-0.36, -1.37, 0.14], "O121": [0.69, 1.26, 0.53], "Si181": [-0.03, -0.94, -1.52], "B237": [1.31, 0.46, 1.45], "Si6": [1.11, -1.48, 1.09], "O228": [-0.96, 0.24, -2.1], "Si1": [-1.77, -1.15, 1.1], "N130": [1.68, -0.53, -1.67], "Si3": [0.45, 2.83, 0.94], "Si156": [2.64, -1.48, -0.55], "O225": [-2.95, -1.29, 0.01], "Si11": [-2.02, 0.85, 2.5], "O216": [-0.36, -2.27, -2.41], "Si153": [2.34, 0.96, -2.23], "Si159": [-2.07, 1.35, -2.47], "O221": [2.91, 1.8, -0.94], "Si14": [1.82, 1.41, 3.05], "O120": [1.55, 3.05, 2.26], "Si23": [-0.24, 0.98, 4.1], "Si15": [1.59, -3.17, 2.57], "Si26": [3.78, 1.01, 4.16]}}, "change of HSE06's formation energy in a cell of twice the area, eV": -0.03, "higher_forms_without_the_electronic_search": {"HSE06": [{"eV_higher": 0.09, "net_spin_moment_mu_B": 0, "new_bonds_angstrom": {"Si2–B237": 1.98, "Si3–Si14": 2.27, "Si3–O221": 1.78, "O121–B237": 1.37, "O232–B237": 1.35}, "broken_bonds_angstrom": {"Si2–Si3": 3.99, "Si3–O232": 2.82, "Si14–O121": 3.11}}], "r²SCAN": [{"eV_higher": 0.06, "net_spin_moment_mu_B": 0, "new_bonds_angstrom": {"Si2–B237": 1.98, "Si3–Si14": 2.27, "Si3–O221": 1.79, "O121–B237": 1.38, "O232–B237": 1.35}, "broken_bonds_angstrom": {"Si2–Si3": 4.0, "Si3–O232": 2.81, "Si14–O121": 3.12}}, {"eV_higher": 0.28, "net_spin_moment_mu_B": 0, "new_bonds_angstrom": {"Si14–B237": 2.02, "O121–B237": 1.33, "N142–B237": 1.55}, "broken_bonds_angstrom": {"Si14–O121": 3.06}}, {"eV_higher": 0.35, "net_spin_moment_mu_B": 0, "new_bonds_angstrom": {"Si14–O120": 1.68, "O121–B237": 1.37, "N142–B237": 1.45, "Si181–B237": 1.93}, "broken_bonds_angstrom": {"Si12–O120": 2.99, "Si14–O121": 3.39, "N142–Si181": 3.0}}, {"eV_higher": 0.48, "net_spin_moment_mu_B": 0, "new_bonds_angstrom": {"Si14–B237": 1.91, "O120–B237": 1.45, "O121–B237": 1.37}, "broken_bonds_angstrom": {"Si14–O121": 2.85}}, {"eV_higher": 0.9, "net_spin_moment_mu_B": 0, "new_bonds_angstrom": {"Si14–B237": 1.86, "O121–B237": 1.28}, "broken_bonds_angstrom": {"Si14–O121": 3.05}}, {"eV_higher": 0.96, "net_spin_moment_mu_B": 0, "new_bonds_angstrom": {"Si6–B237": 1.95, "O121–B237": 1.35, "N142–B237": 1.43}, "broken_bonds_angstrom": {"Si6–N142": 2.87, "Si14–O121": 2.91}}, {"eV_higher": 1.57, "net_spin_moment_mu_B": 0, "new_bonds_angstrom": {"Si1–B237": 2.03, "Si2–B237": 2.05, "Si11–B237": 1.87}, "broken_bonds_angstrom": {"Si1–Si11": 3.31, "Si2–Si11": 2.8}}, {"eV_higher": 1.81, "net_spin_moment_mu_B": 0, "new_bonds_angstrom": {"O121–B237": 1.42, "N142–B237": 1.53}}]}}, {"charge": "0", "formation_energy_eV": {"HSE06": 2.59, "HISS": 2.6, "r²SCAN": 2.56}, "in_HSE06": {"net_spin_moment_mu_B": 1, "atoms": [{"atom": "B237", "bonds_angstrom": {"O121": 1.36, "N142": 1.441, "Si181": 1.958}, "bond_angles_degrees": [114.7, 120.7, 122.4], "iao_charge": 0.15}, {"atom": "Si14", "bonds_angstrom": {"Si26": 2.276, "Si6": 2.305, "Si23": 2.331}, "bond_angles_degrees": [106.1, 117.3, 123.7], "iao_charge": -0.03, "iao_charge_in_the_clean_stack": 0.51}, {"atom": "O121", "bonds_angstrom": {"B237": 1.36, "Si3": 1.632}, "bond_angles_degrees": [153.3], "iao_charge": -0.64, "iao_charge_in_the_clean_stack": -0.89}, {"atom": "N142", "bonds_angstrom": {"B237": 1.441, "Si1": 1.697, "Si6": 1.725}, "bond_angles_degrees": [101.3, 110.7, 147.8], "iao_charge": -0.92, "iao_charge_in_the_clean_stack": -1.06}, {"atom": "Si181", "bonds_angstrom": {"O228": 1.632, "O216": 1.638, "N130": 1.786, "B237": 1.958}, "bond_angles_degrees": [91.4, 105.1, 107.4, 108.1, 121.0, 124.9], "iao_charge": 1.46, "iao_charge_in_the_clean_stack": 1.67}], "new_bonds_angstrom": {"O121–B237": 1.36, "N142–B237": 1.44, "Si181–B237": 1.96}, "broken_bonds_angstrom": {"Si14–O121": 3.13, "N142–Si181": 2.96}, "largest_move_of_a_host_atom_angstrom": {"within 5 Å": 1.2, "beyond": 0.46}, "hirshfeld_spins": {"Si14": 0.48}, "hyperfine_couplings_MHz": [{"atom": "Si14", "isotope": "Si-29", "isotropic": -207.8, "principal_values": [-345.0, -139.9, -138.6]}, {"atom": "O120", "isotope": "O-17", "isotropic": -73.3, "principal_values": [-82.1, -69.0, -68.9]}, {"atom": "Si34", "isotope": "Si-29", "isotropic": -40.7, "principal_values": [-46.4, -39.0, -36.6]}, {"atom": "Si6", "isotope": "Si-29", "isotropic": 18.4, "principal_values": [17.4, 17.8, 20.0]}], "localised_orbitals": [{"eV": 0.34, "spin": "up", "filling": 1.0, "share_on_the_near_atoms": 0.51, "largest_shares": {"Si14": 0.39}}], "included_correction_for_periodic_images_eV": 0.0, "near_atoms_angstrom": {"B237": [0.0, 0.0, 0.0], "O121": [0.47, 1.26, 0.19], "N142": [-0.18, -0.92, 1.09], "Si181": [0.09, -0.64, -1.85], "Si6": [1.45, -1.27, 1.51], "Si1": [-1.83, -1.11, 1.45], "N130": [1.87, -0.49, -1.86], "O225": [-2.49, -1.2, -0.06], "O228": [-0.85, 0.33, -2.77], "Si3": [0.45, 2.74, 0.89], "Si156": [2.66, -1.33, -0.52], "O216": [-0.28, -2.16, -2.33], "Si14": [1.79, 0.51, 2.93], "Si11": [-2.17, 0.87, 2.68], "Si153": [2.49, 1.04, -2.33], "Si159": [-2.0, 1.46, -2.66], "O221": [2.99, 1.83, -0.98], "Si23": [-0.23, 0.83, 4.05], "Si26": [3.71, 0.85, 4.1]}}, "change of HSE06's formation energy in a cell of twice the area, eV": -0.11, "higher_forms_without_the_electronic_search": {"r²SCAN": [{"eV_higher": 0.27, "net_spin_moment_mu_B": 1, "new_bonds_angstrom": {"Si6–B237": 1.96, "O121–B237": 1.36, "N142–B237": 1.44}, "broken_bonds_angstrom": {"Si6–N142": 2.86, "Si14–O121": 3.0}}, {"eV_higher": 0.92, "net_spin_moment_mu_B": 1, "new_bonds_angstrom": {"Si1–B237": 1.95, "Si2–B237": 2.03, "Si11–B237": 1.86}, "broken_bonds_angstrom": {"Si1–Si11": 3.21, "Si2–Si11": 2.7}}, {"eV_higher": 1.64, "net_spin_moment_mu_B": 1, "new_bonds_angstrom": {"Si1–B237": 2.04, "Si2–B237": 2.12, "Si11–B237": 2.06, "N133–B237": 1.83}, "broken_bonds_angstrom": {"Si1–Si11": 2.95}}]}}, {"charge": "−1", "formation_energy_eV": {"HSE06": 3.55, "HISS": 3.91, "r²SCAN": 3.28}, "in_HSE06": {"net_spin_moment_mu_B": 0, "atoms": [{"atom": "B237", "bonds_angstrom": {"O121": 1.335, "N142": 1.454, "Si181": 1.943}, "bond_angles_degrees": [109.2, 121.9, 127.0], "iao_charge": 0.12}, {"atom": "Si14", "bonds_angstrom": {"Si6": 2.3, "Si26": 2.336, "Si23": 2.362, "Si3": 2.43}, "bond_angles_degrees": [93.7, 102.0, 105.8, 106.5, 115.5, 127.9], "iao_charge": -0.1, "iao_charge_in_the_clean_stack": 0.51}, {"atom": "O121", "bonds_angstrom": {"B237": 1.335, "Si3": 1.758}, "bond_angles_degrees": [138.0], "iao_charge": -0.62, "iao_charge_in_the_clean_stack": -0.89}, {"atom": "N142", "bonds_angstrom": {"B237": 1.454, "Si1": 1.688, "Si6": 1.724}, "bond_angles_degrees": [102.6, 110.6, 146.6], "iao_charge": -0.93, "iao_charge_in_the_clean_stack": -1.06}, {"atom": "Si181", "bonds_angstrom": {"O228": 1.639, "O216": 1.641, "N130": 1.791, "B237": 1.943}, "bond_angles_degrees": [93.5, 104.7, 106.1, 107.7, 120.4, 125.7], "iao_charge": 1.44, "iao_charge_in_the_clean_stack": 1.67}], "new_bonds_angstrom": {"Si3–Si14": 2.43, "O121–B237": 1.34, "N142–B237": 1.45, "Si181–B237": 1.94}, "broken_bonds_angstrom": {"Si14–O121": 3.06, "N142–Si181": 2.98}, "largest_move_of_a_host_atom_angstrom": {"within 5 Å": 1.55, "beyond": 0.32}, "included_correction_for_periodic_images_eV": 0.07, "near_atoms_angstrom": {"B237": [-0.11, -0.02, -0.08], "O121": [0.22, 1.27, -0.07], "N142": [-0.25, -0.9, 1.07], "Si181": [0.07, -0.72, -1.89], "Si6": [1.39, -1.22, 1.49], "Si1": [-1.87, -1.1, 1.48], "N130": [1.85, -0.54, -1.89], "Si3": [0.76, 2.47, 1.09], "O225": [-2.58, -1.24, -0.01], "O228": [-0.86, 0.24, -2.84], "Si156": [2.61, -1.39, -0.52], "Si14": [1.66, 0.78, 2.59], "O216": [-0.29, -2.25, -2.36], "Si153": [2.47, 0.99, -2.31], "Si11": [-2.2, 0.88, 2.7], "O221": [3.0, 1.77, -0.97], "Si159": [-2.0, 1.38, -2.68], "Si23": [-0.22, 0.82, 4.02], "Si26": [3.54, 0.94, 3.96]}}, "change of HSE06's formation energy in a cell of twice the area, eV": -0.03, "higher_forms_without_the_electronic_search": {"r²SCAN": [{"eV_higher": 0.31, "net_spin_moment_mu_B": 0, "new_bonds_angstrom": {"Si14–B237": 2.04, "O121–B237": 1.36, "N142–B237": 1.47}, "broken_bonds_angstrom": {"Si6–N142": 3.19, "Si14–O121": 2.97}}, {"eV_higher": 0.57, "net_spin_moment_mu_B": 0, "new_bonds_angstrom": {"Si6–B237": 2.0, "O121–B237": 1.35, "N142–B237": 1.45}, "broken_bonds_angstrom": {"Si6–N142": 2.93, "Si14–O121": 3.3}}, {"eV_higher": 0.65, "net_spin_moment_mu_B": 0, "new_bonds_angstrom": {"Si6–B237": 1.96, "O121–B237": 1.36, "N142–B237": 1.44}, "broken_bonds_angstrom": {"Si6–N142": 2.86, "Si14–O121": 3.01}}, {"eV_higher": 0.84, "net_spin_moment_mu_B": 0, "new_bonds_angstrom": {"Si1–B237": 2.01, "Si2–B237": 2.0, "Si11–B237": 1.92, "Si23–B237": 2.23}, "broken_bonds_angstrom": {"Si1–Si11": 2.75, "Si2–Si11": 3.56}}, {"eV_higher": 1.13, "net_spin_moment_mu_B": 0, "new_bonds_angstrom": {"Si1–B237": 2.01, "Si2–B237": 2.04, "Si11–B237": 1.9, "Si23–B237": 2.15}, "broken_bonds_angstrom": {"Si1–Si11": 3.63}}, {"eV_higher": 1.31, "net_spin_moment_mu_B": 0, "new_bonds_angstrom": {"Si1–B237": 2.04, "Si2–B237": 1.99, "Si11–B237": 1.96}, "broken_bonds_angstrom": {"Si1–Si11": 3.47, "Si2–Si11": 2.7}}]}}], "HSE06's levels beyond that range, without the electronic search, eV": {"+2/+1": -1.94}, "charges_tried_and_not_held": {"r²SCAN": {"+3": "a hole lay in the stack's own filled states, wholly or in part", "−2": "an electron lay in the stack's own empty states, wholly or in part", "−3": "an electron lay in the stack's own empty states, wholly or in part"}}, "agreement_of_the_functionals": {"formation_energies_of_one_sign": "3 of 3"}, "levels_in_a_second_code_eV": {"about": "Single points in VASP 6.6.1, at 600 eV in r²SCAN and 450 eV in HSE06, on the same structures, in the lowest of the spins tried and with no test of where the charge lies, with the same correction, and lined up with our DFT code's band edges by the middle of the clean cell's gap.", "r²SCAN": {"+2/+1": -2.13, "+1/0": 0.98, "+1/−1": 0.85, "0/−1": 0.72}, "HSE06": {"+1/0": 1.23, "+1/−1": 1.1, "0/−1": 0.98}}, "run_times": ["r²SCAN relaxation in our DFT code, 44 runs (236 to 237 atoms): 60 to 595 s each on 16 vCPUs (AMD EPYC, AMD EPYC 9755, Intel Xeon, Intel Xeon 6975P-C, Intel Xeon Platinum 8488C).", "search of the defect's forms with the learned potential PET-MAD, 2 runs (237 atoms): 454 to 700 s each on 16 vCPUs (AMD EPYC, Intel Xeon).", "r²SCAN single point with a search for lower states in our DFT code, 4 runs (236 to 237 atoms): 93 to 296 s each on 16 vCPUs (AMD EPYC, Intel Xeon).", "r²SCAN rough single points on the proposed forms in our DFT code, 8 runs (237 atoms): 68 to 136 s each on 16 vCPUs (AMD EPYC, Intel Xeon).", "relaxations with a learned potential, and not DFT, 7 runs (237 atoms): 7 to 15 s each on one shared H100.", "r²SCAN single point with a search for lower states in our DFT code (237 atoms): 14 s on one H100.", "HSE06 relaxation in our DFT code (236 atoms): 245 s on 16 vCPUs (AMD EPYC).", "HSE06 single point with a search for lower states in our DFT code (236 atoms): 29 s on one H200.", "HSE06 relaxation in our DFT code, 8 runs (237 to 473 atoms): 15 to 72 s each on one H100.", "HSE06 single point with a search for lower states in our DFT code, 5 runs (237 atoms): 30 to 40 s each on one H100.", "HISS single point with a search for lower states in our DFT code, 3 runs (237 atoms): 47 to 53 s each on one H100.", "HISS single point with a search for lower states in our DFT code (236 atoms): 48 s on one H200.", "TASK single point with a search for lower states in our DFT code, 3 runs (237 atoms): 11 to 14 s each on one H100.", "TASK single point with a search for lower states in our DFT code (236 atoms): 90 s on 16 vCPUs (AMD EPYC).", "r²SCAN relaxation in our DFT code (236 atoms): 14 s on one H100.", "HSE06 relaxation in our DFT code (472 atoms): 36 s on one H200."]}